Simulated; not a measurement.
{"formula": "Ag2InGaS4", "space_group": "I-4", "property": "surface energy and band edges", "of": {"face": "(1 1 0)", "terminations": ["S, with AgIn at 0.17 Å beneath it as cut", "AgGaS2, with S at 1.89 Å beneath it as cut"]}, "method": {"name": "r²SCAN on a slab, with HSE06 for the band edges that are marked so", "program": "dft", "known_error": "In our tests on ten faces, ionisation energies were on average 0.4 eV off in HSE06 and 0.8 in r²SCAN, and up to 1.1 and 1.7 too low (MgO), and seven faces' affinities 0.3 and 0.4 eV off on average, and up to 0.9 and 1.2; the surface energy is untested."}, "notes": ["The cut breaks 4.5 Ag–S (2.55 to 2.57 Å), 2.2 Ga–S (2.29 Å) and 2.2 In–S (2.48 Å) bonds per nm², for the two new faces together.", "The slab's two sides differ, so its energy and stress are their means, and any pair of numbers is in the order of the terminations.", "The slab is bare and stoichiometric. A learned potential (PET-OMat) chose its cut and starting positions, from which r²SCAN relaxed it, with its middle held. A reconstruction may have been missed.", "The remaining notes are on the crystal's structure and ground state.", "r²SCAN puts Cu's and Ag's filled d levels too high, so such a compound's gap is typically 0.6 to 1.1 eV too narrow, and can close."], "values": {"mean_surface_energy_J_per_m2": 0.45, "ionisation_energy_eV": [5.97, 6.05], "electron_affinity_eV": [4.8, 4.88], "ionisation_energy_hse06_eV": [6.43, 6.51], "electron_affinity_hse06_eV": [4.6, 4.68], "mean_tensile_surface_stress_averaged_over_directions_N_per_m": 0.5, "outer_atoms_move_out_from_slab_middle_A": [{"S": 0.35}, {"S": {"least": 0.01, "greatest": 0.39}, "Ag": -0.49, "Ga": -0.52}]}, "structure": {"cell": {"a": 5.823, "c": 10.873}, "sites": [["Ag", "2a", 0, 0, 0], ["Ag", "2c", 0, 0.5, 0.25], ["In", "2b", 0, 0, 0.5], ["Ga", "2d", 0, 0.5, 0.75], ["S", "8g", 0.2244, 0.2653, 0.6316]], "relaxed_in": "r²SCAN", "starting_structure": "a calculated one from the Materials Project", "slab": {"atoms": 40, "thickness_A": 20.6, "surface_cell": {"a": 6.82, "b": 6.82, "gamma": 105.7}}}, "ground_state": {"method": "r²SCAN", "program": "dft", "energy_above_hull_meV_per_atom": 0, "magnetic_order": "none"}, "run_times": {"this_property": ["The learned potential PET-OMat, first guess at the structure, which DFT may not use (8 atoms): 8 s on 4 vCPUs (Intel Xeon).", "The learned potential PET-OMat, screening and relaxations of candidate slabs, 3 runs (at most 128 atoms): from 1.7 min (1 face) to 3.8 min (14 faces) on 16 vCPUs, summing to 7.3 min.", "r²SCAN single point, 13 runs: from 14 s (48 atoms, 3 k-points, cell with vacuum) to 15 min (144 atoms, 20 k-points, cell with vacuum) on 16 vCPUs, summing to 24 min.", "r²SCAN single point, 10 runs: from 7 s (8 atoms, 54 k-points) to 57 s (24 atoms, 12 k-points, cell with vacuum) on 4 vCPUs, summing to 4.0 min.", "r²SCAN relaxation in a fixed cell, 2 runs (24 atoms, 9 k-points, cell with vacuum, 4 steps): 22 to 33 s each on 4 vCPUs (AMD EPYC 9R45).", "r²SCAN relaxation in a fixed cell, 6 runs (cell with vacuum): from 23 s (24 atoms, 9 k-points, 6 steps) to 76 s (72 atoms, 6 k-points, 6 steps) on 16 vCPUs (AMD EPYC), summing to 3.8 min.", "r²SCAN single point with band energies, 4 runs (cell with vacuum): from 39 s (32 atoms, 12 k-points, bands at 29 k-points) to 2.9 min (72 atoms, 8 k-points, bands at 22 k-points) on 16 vCPUs (AMD EPYC), summing to 5.5 min.", "r²SCAN single point with band energies, 2 runs (8 atoms, bands at 1 k-point): 6 s (4×4×4 k-mesh) and 7 s (75 k-points) on 4 vCPUs (AMD EPYC).", "HSE06 single point (8 atoms, 75 k-points): 20 s on 16 vCPUs (Intel Xeon).", "HSE06 single point, 4 runs (cell with vacuum): from 2.3 min (24 atoms, 4 k-points) to 9.6 min (48 atoms, 3 k-points) on 16 vCPUs (AMD EPYC), summing to 20 min.", "Together these used 17 vCPU-hours.", "These runs were for 5 cuts of its faces together."]}}